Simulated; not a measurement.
{"formula": "La2Pd4GeSb3", "space_group": "P-4m2", "property": "optical response and colour of a metal", "method": {"name": "r²SCAN", "program": "dft", "known_error": "In our tests on 21 metals, its reflectance near 633 nm missed the measured one by 4 percentage points in the median, but by 19 to 28 in copper, TiN and AuAl₂, and in an earlier test by 38 in VN."}, "notes": ["The spectrum is that of independent particles, without local fields or spin–orbit coupling. The free electrons' damping isn't calculated, but taken as 0.1 eV. The transitions between bands are smeared by 0.1 eV, and their lifetimes, which would smooth peaks and dips, are left out.", "A reflectance is a flat surface's at normal incidence, and the colour is that of its mirror reflection in daylight. They and ε are means over polarisations. The film is free-standing and has that mean ε, and the sunlight is AM1.5G. The sphere is far smaller than the wavelength, and a value for a range is a mean over photon energy. The dip is the lowest clear local minimum from 390 to 750 nm, and its place is only rough.", "r²SCAN misplaces the f levels of La, so the transitions from or to them are unreliable.", "The lowest plasmon is taken as the first energy at which ε₁ rises through zero with an ε₂ under 2, or under 5 if that zero is sharp. The strongest peak of energy loss can lie far higher. Over 8 eV ε₁ often grazes zero, so the plasmon can be many eV wide, and another zero could have counted. Its energy hasn't been tested against measurement."], "structure": {"cell": {"a": 4.577, "c": 10.533}, "sites": [["La", "2g", 0, 0.5, 0.251], ["Pd", "1a", 0, 0, 0], ["Pd", "1b", 0.5, 0.5, 0], ["Pd", "2g", 0, 0.5, 0.6188], ["Ge", "1c", 0.5, 0.5, 0.5], ["Sb", "1d", 0, 0, 0.5], ["Sb", "2g", 0, 0.5, 0.8669]], "relaxed_in": "r²SCAN", "starting_structure": "a calculated one from the Alexandria database"}, "values": {"unscreened_plasma_energy_of_free_electrons_eV": 3.75, "least_unscreened_plasma_energy_over_polarisations_eV": 2.74, "polarisation_of_plasmon_and_onset": "across c", "lowest_plasmon_eV": 12.28, "interband_onset_eV": null, "reflectance_percent": {"450 nm": 43, "550 nm": 48, "633 nm": 48, "650 nm": 47}, "permittivity_at_633_nm": {"ε1": 1.9, "ε2": 16}, "dip_in_reflectance": {"wavelength_nm": 690, "reflectance_percent": 45}, "interband_ε2": {"0.5 eV": 53, "0.75 eV": 36, "1 eV": 27, "1.25 eV": 18, "1.5 eV": 15, "2 eV": 16, "3 eV": 10, "5 eV": 7.1}, "colour_CIELAB": {"L*": 75, "a*": -1, "b*": 5, "C*": 5}, "sunlight_absorbed_by_an_opaque_piece_percent": 46, "daylight_through_a_10_nm_film_percent": 31, "width_of_hyperbolic_range_eV": 0.0, "absorption_of_a_small_sphere_in_water_um2_per_um3": {"400 to 700 nm": 19, "700 to 1350 nm": 8.1}, "mean_interband_ε2_from_800_to_2500_nm": 27}, "ground_state": {"method": "r²SCAN", "program": "dft", "energy_above_hull_meV_per_atom": 6, "magnetic_order": "none"}, "notes_on_the_results": {"notes": ["The free electrons' plasma energy is 3.75 eV (4.2 across c and 2.7 along c). The plasmon is given for light polarised across c, where the crystal conducts best. That polarisation's ε₁ first rises through zero at 1.68 eV, but with an ε₂ of 14 that is too damped to count as a plasmon. The lowest zero that is sharp, or has little loss, is the plasmon at 12.28 eV.", "For light polarised across c, the ε₂ of the transitions between bands is already over 1 at 0.3 eV, the lowest energy that is looked at, so no onset is given. A clear window, in which it stays under 1 just above the plasmon, is looked for only where the plasmon lies under 5 eV.", "At 633 nm, depending on the polarisation, it reflects 50% across c and 44% along c, a contrast of 6 points.", "The absorption of a small sphere of it in water has no strong, clear peak between 0.5 and 5 eV, but rises to 53 μm² per μm³ by 5 eV. The sphere's plasmon needs ε₁ near −3.5 and a small ε₂.", "From 5.15 eV to 6.24 eV, ε₁ is negative for one polarisation and positive for another, and that is the widest of several such stretches. But to count as hyperbolic it has to be larger in size than ε₂ in both, and no such range is 0.05 eV wide. Within that stretch it comes nearest at 5.35 eV, where ε is 1.1 + 7.7i across c and −1.1 + 8.1i along c."]}, "run_times": {"this_property": ["r²SCAN single point with independent-particle optics (10 atoms, 256 k-points, 128-point k-mesh for the optics, 185 bands, k·p interpolation between the k-points): 2.5 min on 4 vCPUs (AMD EPYC)."]}}